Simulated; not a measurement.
{"formula": "C2H6KNO4S2", "space_group": "P2_1/c", "property": "band gap", "method": {"name": "HSE06, without phonons or spin–orbit coupling, but for the values that name the coupling", "program": "dft"}, "notes": ["Coordinates of k are in the reciprocal axes of the conventional cell."], "structure": {"cell": {"a": 7.516, "b": 8.372, "c": 11.824, "beta": 107.55}, "sites": [["K", "4e", 0.0675, 0.0228, 0.2893], ["C", "4e", 0.3052, 0.5835, 0.5271], ["C", "4e", 0.408, 0.1656, 0.6046], ["O", "4e", 0.008, 0.7265, 0.3982], ["O", "4e", 0.0543, 0.7041, 0.6127], ["O", "4e", 0.3109, 0.5317, 0.2471], ["O", "4e", 0.4357, 0.1111, 0.3307], ["N", "4e", 0.2353, 0.5969, 0.0269], ["H", "4e", 0.2324, 0.0302, 0.0218], ["H", "4e", 0.2794, 0.2279, 0.6006], ["H", "4e", 0.3577, 0.5964, 0.4513], ["H", "4e", 0.4176, 0.594, 0.6103], ["H", "4e", 0.4348, 0.1644, 0.5191], ["H", "4e", 0.5245, 0.2173, 0.6734], ["S", "4e", 0.1375, 0.7341, 0.518], ["S", "4e", 0.3836, 0.5323, 0.1459]], "relaxed_in": "r²SCAN+rVV10", "starting_structure": "a measured one from the Crystallography Open Database"}, "values": {"band_gap_eV": 7.24, "gap_type": "indirect", "valence_top_at": "zone-boundary point k = (0.5, 0.5, −0.5)", "conduction_bottom_at": "Γ", "least_direct_gap_eV": 7.35, "least_direct_gap_at": "Γ", "band_gap_with_spin_orbit_eV": 7.24}, "ground_state": {"method": "r²SCAN+rVV10", "program": "dft", "energy_above_hull_meV_per_atom": 211, "band_gap_eV": 6.1, "magnetic_order": "none"}, "notes_on_the_results": {"notes": ["Spin–orbit coupling doesn't change the gap in r²SCAN on this structure, and so is taken not to change HSE06's."], "on_the_method": {"known_error": "In our tests on 19 crystals other than halides to which it gave over 6 eV, HSE06 missed the measured gap, mostly an edge of absorption, by 0.65 eV on average, and was usually too narrow."}}, "run_times": {"this_property": ["HSE06 single point with band energies (64 atoms, 12 k-points, bands at 7 k-points): 34 s on 32 vCPUs (AMD EPYC).", "r²SCAN single point, 2 runs (64 atoms): 9 s (12 k-points) and 27 s (60 k-points) on 16 vCPUs (AMD EPYC).", "r²SCAN single point with band energies, 2 runs (64 atoms, 12 k-points): 9 s (bands at 14 k-points) and 28 s (bands at 47 k-points) on 16 vCPUs (AMD EPYC).", "r²SCAN+SOC single point with band energies (64 atoms, 12 k-points, with a search for the band edges over many further k-points): 40 s on 16 vCPUs (AMD EPYC).", "Together these used 48 vCPU-minutes.", "Of these, the runs added for a study of the band edges with spin–orbit coupling (methods run: r²SCAN, r²SCAN+SOC) used 30 vCPU-minutes.", "A calculation may also rest on runs that weren't added for it."]}}